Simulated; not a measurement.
{"property": "hyperfine couplings of a paramagnetic defect, as ESR and ENDOR would see them", "host": "monoclinic ZrO₂", "formula": "ZrO2", "defect": "Ti on a site of Zr next to an interstitial O", "symbol": "Ti_Zr–O_i", "charge": 1, "spin_S": "1/2", "method": "Every coupling is calculated by DFT, and not measured, in the plane-wave PAW program VASP 6.6.1 (a patched build), with the tensors as in Szász, Hornos, Marsman and Gali (Phys. Rev. B 88, 075202). Each is under its method's name: the screened hybrid HSE06; DD-PBE0, an unscreened hybrid with a share of 1/ε∞ = 0.206 of exact exchange (with ε∞ from r²SCAN in our DFT code); the meta-GGA r²SCAN; or the GGA PBEsol. With less exact exchange a trapped carrier tends to spread further. The cell has 144 sites, on r²SCAN's lattice from our DFT code, with the Γ point alone, a cutoff of 400 eV and the PAW files O, Ti_sv and Zr_sv_GW. The starting structure and the spin came from an earlier search over sites, shapes and spins, in r²SCAN and HSE06 in our DFT code. HSE06 relaxed it at that spin, aiming at forces under 0.05 eV/Å. Each method was then made self-consistent at that one structure and spin, from HSE06's orbitals. The contact term includes VASP's perturbative term for the core's polarisation at O and Ti, which VASP finds with a GGA's potential in every method. It leaves out the frozen core's polarisation at Zr. The calculation is scalar-relativistic, with no spin–orbit coupling, and so has no g shift and no orbital term. It has no vibrations either. Nuclear spins, moments and abundances are from EasySpin's table, after Stone (IAEA INDC(NDS)-0658 and 0650).", "lab_check": "For nuclei other than transition-metal guests' own, the method passed its check against 73 measured couplings of 45 centres: HSE06's median error in a coupling's size was 7%, with 65 within 30%. DD-PBE0's was 7%, r²SCAN's 10% and PBEsol's 19%. HSE06's median error in 16 measured quadrupole couplings' sizes was 8%, and 58 of 71 centres had the point group of their source's model. Signs weren't checked, and many of the measured values were read from abstracts or from others' tables. Another 8 measured centres have no finished calculation.", "known_error": "In tests in HSE06 on a few centres, the largest coupling of the atom with the most spin changed by up to 7% in a cell twice as large (5 centres, in SiC, AlN, Si₃N₄ and HfO₂), by up to 3% with a higher cutoff and finer grids (9 centres), and by under 1% when relaxed further (10). In the first two of those tests, weaker couplings changed by up to 11% and 6%. All of those were at the Γ point. For five more centres in smaller cells of InGaZnO₄, In₂O₃ and ZnO, three of them at a mean-value point, the higher cutoff and finer grids changed none by over 4%. In narrower gaps the spin reaches further, and the errors are larger: for Se⁺ in Si, in PBEsol, 512 sites on a mesh changed the nearest Si's coupling by about 20%, and a weaker one by over a factor of two. Each PAW file was tested on a few small radicals or free ions, against all-electron X2C in PySCF in the same functional, with the coupling's operator by our own code. Each isotope below has VASP's error in a for the worst test with s-like spin, and for the worst with pure p or d spin, whose a comes from polarisation alone, where there was such a test. Those errors are percentages of the all-electron HSE06 value, and a positive one lies on the side away from zero. With p or d spin, much of r²SCAN's and PBEsol's difference from HSE06 in a is this error in the core's treatment, so b and the atoms' spins compare the functionals more fairly. The field gradients weren't tested in that way. Quadrupole couplings of B, Zn, Ga, Ge and In may be somewhat off. Searching 61 defects again, with three times the random moves, found a lower state at 7 of their 183 stable charges (4%).", "definitions": "Couplings are for H = S·A·I, with the state's whole spin S, and include the sign of the isotope's magnetic moment. The isotropic part a is the contact term. The axial part b is half of the dipolar principal value of largest size, so an axial tensor has a + 2b along its axis and a − b across it. At g = 2, 28.0 MHz splits a line by 1 mT. Vzz is the electric field gradient's principal value of largest size, and η is |Vxx − Vyy|/|Vzz|. In the methods other than HSE06, b and Vzz are from the principal values whose axes lie nearest to HSE06's. An atom's spin is the net spin, in electrons, of all the space that is nearer to it than to any other atom, so a vacancy's is shared among its neighbours. The parts by angular momentum are those within its PAW sphere, which misses much of a diffuse orbital and can take in some of a neighbour's. Places are in Å from the defect's middle. They and the axes are in the Cartesian frame of the primitive cell below. A small v is a vacancy.", "notes": ["A small a of Zr is rough, and wasn't used in finding the point group. The couplings were calculated with VASP's fine grid doubled. "], "structure_in_HSE06": {"in_words": "One O lies between the sites, with 1 O at 1.35 Å and 3 Zr at 2.20 to 2.78 Å. One Ti lies on a 7-fold site of Zr, with 7 O at 1.87 to 2.35 Å. Those two atoms are 2.98 Å apart.", "atoms_as_element_x_y_z_spin": ["O 0.72 1.24 0.39 0.55", "Ti -0.72 -1.24 -0.39 -0.01", "O 0.95 0.03 -0.14 0.24", "O 0.57 -2.42 -1.05 0.00", "O -2.10 -2.18 0.57 0.00", "O -1.23 0.28 -1.65 0.00", "O -1.71 -2.16 -1.97 0.00", "O 0.19 -1.73 1.44 0.02", "Zr 2.47 1.68 -0.86 -0.01", "O 0.77 2.84 -1.23 0.13", "O -1.71 0.44 0.91 0.00", "O 0.69 0.73 2.69 0.08", "O 0.24 3.47 1.54 0.00", "Zr -0.95 1.95 2.26 0.00", "O 3.35 0.49 0.85 0.00", "Zr 1.94 -0.71 1.94 -0.01", "O 3.09 3.08 0.61 0.00"]}, "spin_on_all_atoms_by_element": {"HSE06": {"O": 1.03, "Ti": -0.01, "Zr": -0.03}, "DD-PBE0": {"O": 1.03, "Ti": -0.01, "Zr": -0.02}, "r²SCAN": {"O": 1.03, "Ti": -0.01, "Zr": -0.02}, "PBEsol": {"O": 1.02, "Ti": -0.01, "Zr": -0.01}}, "isotopes": {"¹⁷O": {"I": "5/2", "γ/2π_MHz/T": -5.774, "Q_barn": -0.0256, "natural_abundance_percent": 0.038, "tests_on_radicals": {"with s-like spin": {"all_electron_a_in_HSE06_MHz": -275, "VASP's_error_percent": {"HSE06": 3, "r²SCAN": 15, "PBEsol": 6}}, "with pure p spin": {"all_electron_a_in_HSE06_MHz": -58.8, "VASP's_error_percent": {"HSE06": 5, "r²SCAN": 69, "PBEsol": 19}}, "VASP's_error_in_b_in_HSE06_percent": 2}}, "⁴⁷Ti": {"I": "5/2", "γ/2π_MHz/T": -2.404, "Q_barn": 0.302, "natural_abundance_percent": 7.44, "tests_on_radicals": {"with pure d spin": {"all_electron_a_in_HSE06_MHz": 54.8, "VASP's_error_percent": {"HSE06": 21, "r²SCAN": -7}}, "with s-like spin": {"all_electron_a_in_HSE06_MHz": -40.1, "VASP's_error_percent": {"HSE06": -18, "r²SCAN": 28, "PBEsol": -20}}, "VASP's_error_in_b_in_HSE06_percent": 6}}, "⁹¹Zr": {"I": "5/2", "γ/2π_MHz/T": -3.975, "Q_barn": -0.176, "natural_abundance_percent": 11.22, "tests_on_radicals": {"with pure d spin": {"all_electron_a_in_HSE06_MHz": 241, "VASP's_error_percent": {"HSE06": 16, "r²SCAN": 58}}, "with s-like spin": {"all_electron_a_in_HSE06_MHz": -255, "VASP's_error_percent": {"HSE06": -12, "r²SCAN": -9, "PBEsol": -10}}, "VASP's_error_in_b_in_HSE06_percent": 0}}}, "about_the_shells": "No symmetry was imposed on the runs. The approximate point group has those of the crystal's operations that keep the nearby atoms within 0.07 Å (0.2 Å in a flexible network, if its bonds match), and the main spins and their couplings within 15%, in HSE06 or on a mesh if one was run. Spins and tensors are averaged over it, since the supercell and its k-point often have less symmetry than the defect. Where they split like nuclei by more than that, the group found is too low. A shell is the nuclei of one element that lie about as far from the defect's middle and whose principal values match within about 5% of the largest, by symmetry or by chance. Its values are their mean, and its place, neighbours and axis are those of one of them. Only the defect's own atoms, those with the most spin and the most strongly coupled are given, and none that lies nearly as close to the defect's image in the next cell. The values are for one frozen structure, whose spin can be gathered on fewer atoms than ESR finds. A real centre that hops or tunnels between like distortions shows their average, and one on another of the host's sites may differ.", "approximate_point_group": "C1", "shells": [{"nucleus": "¹⁷O", "count": 1, "role": "the defect's own and the one with the most spin in HSE06", "place_Å": "0.72 1.24 0.39", "neighbours": "1 O at 1.35 Å and 3 Zr at 2.20 to 2.78 Å", "spin_on_each_atom": {"HSE06": 0.55, "DD-PBE0": 0.535, "r²SCAN": 0.497, "PBEsol": 0.452}, "spin_in_its_sphere_in_HSE06": {"s": 0.009, "p": 0.494}, "isotropic_a_MHz": {"HSE06": -46.8, "DD-PBE0": -41.0, "r²SCAN": -69.2, "PBEsol": -21.3}, "core's_part_of_a_in_HSE06_MHz": 86.8, "axial_b_MHz": {"HSE06": -102, "DD-PBE0": -98.9, "r²SCAN": -92.6, "PBEsol": -81.8}, "principal_values_in_HSE06_MHz": [-250, 56.3, 53.1], "axis_of_b_in_HSE06": "0.25 -0.35 0.90", "quadrupole_coupling_eQVzz/h_MHz": {"HSE06": 14.3, "DD-PBE0": 14.0, "r²SCAN": 13.3, "PBEsol": 12.1}, "η_in_HSE06": 0.9}, {"nucleus": "⁴⁷Ti", "count": 1, "role": "the defect's own", "place_Å": "-0.72 -1.24 -0.39", "from_the_nearest_atom_with_the_most_spin_Å": 2.98, "neighbours": "7 O at 1.87 to 2.35 Å", "spin_on_each_atom": {"HSE06": -0.006, "DD-PBE0": -0.006, "r²SCAN": -0.007, "PBEsol": -0.005}, "spin_in_its_sphere_in_HSE06": {"p": -0.001, "d": -0.007}, "isotropic_a_MHz": {"HSE06": 0.73, "DD-PBE0": 0.67, "r²SCAN": 1.2, "PBEsol": 0.38}, "core's_part_of_a_in_HSE06_MHz": -0.37, "axial_b_MHz": {"HSE06": 0.1, "DD-PBE0": 0.1, "r²SCAN": 0.09, "PBEsol": 0.09}, "principal_values_in_HSE06_MHz": [0.93, 0.68, 0.58], "axis_of_b_in_HSE06": "0.05 -0.37 0.93", "quadrupole_coupling_eQVzz/h_MHz": {"HSE06": 16.3, "DD-PBE0": 16.3, "r²SCAN": 16.5, "PBEsol": 16.2}, "η_in_HSE06": 0.5}, {"nucleus": "¹⁷O", "count": 1, "place_Å": "0.95 0.03 -0.14", "from_the_nearest_atom_with_the_most_spin_Å": 1.35, "neighbours": "1 O at 1.35 Å, 1 Ti at 2.11 Å and 2 Zr at 2.37 to 2.42 Å", "spin_on_each_atom": {"HSE06": 0.24, "DD-PBE0": 0.24, "r²SCAN": 0.234, "PBEsol": 0.229}, "spin_in_its_sphere_in_HSE06": {"s": 0.004, "p": 0.202}, "isotropic_a_MHz": {"HSE06": -26.4, "DD-PBE0": -23.5, "r²SCAN": -34.5, "PBEsol": -12.2}, "core's_part_of_a_in_HSE06_MHz": 36.7, "axial_b_MHz": {"HSE06": -46.1, "DD-PBE0": -45.6, "r²SCAN": -43.6, "PBEsol": -40.7}, "principal_values_in_HSE06_MHz": [-119, 22.8, 16.6], "axis_of_b_in_HSE06": "0.22 -0.38 0.90", "quadrupole_coupling_eQVzz/h_MHz": {"HSE06": -14.8, "DD-PBE0": -14.7, "r²SCAN": -14.7, "PBEsol": -13.7}, "η_in_HSE06": 0.35}, {"nucleus": "¹⁷O", "count": 1, "place_Å": "0.77 2.84 -1.23", "from_the_nearest_atom_with_the_most_spin_Å": 2.27, "neighbours": "3 Zr at 2.06 to 2.14 Å and 1 O at 2.27 Å", "spin_on_each_atom": {"HSE06": 0.125, "DD-PBE0": 0.13, "r²SCAN": 0.145, "PBEsol": 0.15}, "spin_in_its_sphere_in_HSE06": {"s": 0.004, "p": 0.111}, "isotropic_a_MHz": {"HSE06": -22.8, "DD-PBE0": -21.4, "r²SCAN": -28.5, "PBEsol": -15.6}, "core's_part_of_a_in_HSE06_MHz": 18.4, "axial_b_MHz": {"HSE06": -21.7, "DD-PBE0": -22.2, "r²SCAN": -24.3, "PBEsol": -23.8}, "principal_values_in_HSE06_MHz": [-66.1, -1.23, -1.04], "axis_of_b_in_HSE06": "0.24 0.72 -0.65", "quadrupole_coupling_eQVzz/h_MHz": {"HSE06": -1.19, "DD-PBE0": -1.26, "r²SCAN": -1.49, "PBEsol": -1.56}, "η_in_HSE06": 0.6}, {"nucleus": "¹⁷O", "count": 1, "place_Å": "0.69 0.73 2.69", "from_the_nearest_atom_with_the_most_spin_Å": 2.36, "neighbours": "3 Zr at 2.05 to 2.15 Å and 1 O at 2.36 Å", "spin_on_each_atom": {"HSE06": 0.077, "DD-PBE0": 0.08, "r²SCAN": 0.09, "PBEsol": 0.094}, "spin_in_its_sphere_in_HSE06": {"s": 0.003, "p": 0.07}, "isotropic_a_MHz": {"HSE06": -19.4, "DD-PBE0": -18.5, "r²SCAN": -22.8, "PBEsol": -15.2}, "core's_part_of_a_in_HSE06_MHz": 11.4, "axial_b_MHz": {"HSE06": -13.6, "DD-PBE0": -13.9, "r²SCAN": -15.3, "PBEsol": -15.1}, "principal_values_in_HSE06_MHz": [-46.6, -5.95, -5.56], "axis_of_b_in_HSE06": "-0.21 -0.27 0.94", "quadrupole_coupling_eQVzz/h_MHz": {"HSE06": 0.92, "DD-PBE0": 0.92, "r²SCAN": 0.93, "PBEsol": 0.93}, "η_in_HSE06": 0.31}, {"nucleus": "¹⁷O", "count": 1, "place_Å": "0.19 -1.73 1.44", "from_the_nearest_atom_with_the_most_spin_Å": 3.2, "neighbours": "2 Zr at 2.06 to 2.08 Å and 1 Ti at 2.10 Å", "spin_on_each_atom": {"HSE06": 0.016, "DD-PBE0": 0.017, "r²SCAN": 0.019, "PBEsol": 0.022}, "spin_in_its_sphere_in_HSE06": {"s": 0.001, "p": 0.014}, "isotropic_a_MHz": {"HSE06": -4.25, "DD-PBE0": -4.18, "r²SCAN": -5.33, "PBEsol": -3.96}, "core's_part_of_a_in_HSE06_MHz": 2.27, "axial_b_MHz": {"HSE06": -2.87, "DD-PBE0": -3.0, "r²SCAN": -3.37, "PBEsol": -3.68}, "principal_values_in_HSE06_MHz": [-10.0, -1.53, -1.24], "axis_of_b_in_HSE06": "-0.16 -0.63 0.76", "quadrupole_coupling_eQVzz/h_MHz": {"HSE06": -1.72, "DD-PBE0": -1.7, "r²SCAN": -1.61, "PBEsol": -1.55}, "η_in_HSE06": 0.99}, {"nucleus": "⁹¹Zr", "count": 1, "place_Å": "2.47 1.68 -0.86", "from_the_nearest_atom_with_the_most_spin_Å": 2.2, "neighbours": "8 O at 2.10 to 2.37 Å", "spin_on_each_atom": {"HSE06": -0.013, "DD-PBE0": -0.012, "r²SCAN": -0.013, "PBEsol": -0.01}, "spin_in_its_sphere_in_HSE06": {"s": -0.002, "p": -0.001, "d": -0.009}, "isotropic_a_MHz": {"HSE06": 9.44, "DD-PBE0": 8.41, "r²SCAN": 8.25, "PBEsol": 6.83}, "axial_b_MHz": {"HSE06": -0.26, "DD-PBE0": -0.24, "r²SCAN": -0.28, "PBEsol": -0.22}, "principal_values_in_HSE06_MHz": [9.85, 9.54, 8.92], "axis_of_b_in_HSE06": "0.55 -0.06 0.83", "quadrupole_coupling_eQVzz/h_MHz": {"HSE06": -39.2, "DD-PBE0": -38.9, "r²SCAN": -36.9, "PBEsol": -36.9}, "η_in_HSE06": 0.69}, {"nucleus": "⁹¹Zr", "count": 1, "place_Å": "1.94 -0.71 1.94", "from_the_nearest_atom_with_the_most_spin_Å": 2.78, "neighbours": "8 O at 2.05 to 2.78 Å", "spin_on_each_atom": {"HSE06": -0.005, "DD-PBE0": -0.004, "r²SCAN": -0.003, "PBEsol": 0.0}, "spin_in_its_sphere_in_HSE06": {"p": 0.001, "d": -0.005}, "isotropic_a_MHz": {"HSE06": -2.74, "DD-PBE0": -3.34, "r²SCAN": -3.43, "PBEsol": -3.67}, "axial_b_MHz": {"HSE06": -1.65, "DD-PBE0": -1.76, "r²SCAN": -1.91, "PBEsol": -2.33}, "principal_values_in_HSE06_MHz": [-6.05, -1.55, -0.63], "axis_of_b_in_HSE06": "0.38 -0.45 0.81", "quadrupole_coupling_eQVzz/h_MHz": {"HSE06": -39.7, "DD-PBE0": -39.5, "r²SCAN": -38.6, "PBEsol": -38.3}, "η_in_HSE06": 0.57}], "agreement_between_methods": {"about": "Each is against HSE06. The overlap is 1 − Σ|s − s′|/Σ(|s| + |s′|) over all atoms, and is 1 where their spins are the same. The counts and the mean are over the shells above that have a principal value of 5 MHz or more in HSE06, and the mean is of the changes' sizes, in the principal value whose axis lies nearest to that of HSE06's largest. DD-PBE0 has nearly HSE06's share of exact exchange in this host, so their agreement is little test.", "DD-PBE0": {"overlap_of_the_atoms'_spins": 0.99, "shells_with_the_same_sign_of_a": "7 of 7", "same_strongest_shell": true, "mean_change_in_the_largest_principal_value_percent": 5}, "r²SCAN": {"overlap_of_the_atoms'_spins": 0.94, "shells_with_the_same_sign_of_a": "7 of 7", "same_strongest_shell": true, "mean_change_in_the_largest_principal_value_percent": 13}, "PBEsol": {"overlap_of_the_atoms'_spins": 0.9, "shells_with_the_same_sign_of_a": "7 of 7", "same_strongest_shell": true, "mean_change_in_the_largest_principal_value_percent": 19}}, "host_crystal": {"space_group": "P2_1/c", "primitive_cell_Å": ["5.1534 0.0000 -0.0098", "0.0000 5.2249 0.0000", "-0.8617 0.0000 5.2606"], "supercell_matrix": [[-1, -2, -1], [1, -2, 1], [-2, 1, 1]], "nearest_image_Å": 12.5}, "run_times": ["a rough start in PBEsol or PBEsol+U, an HSE06 relaxation, and the couplings in HSE06 and then in the three other methods, in VASP (145 atoms): 15,979 s on 16 vCPUs (Intel Xeon)."]}